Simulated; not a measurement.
{"formula": "Y2Co3Al9", "space_group": "Cmcm", "property": "relaxed structure and formation energy", "method": {"name": "r²SCAN", "program": "dft", "known_error": "On alloys and other crystals with few anions or none in our tests, it missed measured formation enthalpies by 0.05 eV per atom and volumes by 1.5% on average. Its competing phases and elements may have used one too. Put on one zero, their energies agreed within 0.13 meV per atom in nine of ten, but about one magnetic run in fifty ended in another state."}, "notes": ["A learned potential took the relaxation's first steps, and DFT finished it. No distortion of lower symmetry was looked for, except any that an order of spins or orbitals brings, so the crystal may be unstable against one.", "The hull is built from a list of measured and predicted phases of these elements, in the same method. Most of those were relaxed by a learned potential and then loosely by DFT, which in a few left the potential's cell as it was.", "In our tests the cohesive energies of 22 transition metals missed by 0.4 eV per atom on average, and a compound carries its elements' errors in proportion.", "The states at the Fermi level are averaged over about 0.1 eV.", "A label such as Co1 counts that element's sites, in the structure's order.", "Our list of phases has no other structure of this formula, so none was compared.", "r²SCAN puts the magnetic metals Cr, Fe and Co too low in energy beside many of their compounds, so one that has been made can seem unstable, most of all where that element is among its competing phases. In our tests, the formation energies of CoSb, Co₂P, Zr₂Co, HfCo₂, FeGe, FeSi and Cr₃Si lay about 0.1 to 0.2 eV per atom above measured ones, but those of Pt's alloys with Cr or Fe (CrPt₃, FePt, FePt₃ and Fe₃Pt) lay about as far below."], "values": {"formation_energy_eV_per_atom": -0.534, "energy_above_hull_meV_per_atom": 0, "cohesive_energy_eV_per_atom": 4.44, "band_gap_eV": 0.0, "states_at_fermi_level_per_eV_per_atom": 0.41, "unenhanced_sommerfeld_coefficient_mJ_per_K2_per_mol_of_atoms": 0.97, "density_g_per_cm3": 4.57, "volume_Å3_per_atom": 15.51, "magnetic_order": "none", "dimensions_of_bonding": 3, "is_polar": false, "nearest_neighbours_Å": {"Co–Al": 2.46, "Y–Al": 2.95}, "neighbours": {"Y": "11 Al at 2.95 to 3.07 Å and 6 Co (2 at 3.31 and 4 at 3.39 Å)", "Co1": "8 Al (4 at 2.49 and 4 at 2.55 Å) and 4 Y at 3.31 Å [icosahedron]", "Co2": "8 Al at 2.46 to 2.56 Å", "Al1 and Al3": "2 Co at 2.48 to 2.49 Å, 8 Al at 2.71 to 3.10 Å and 2 Y at 2.95 to 3.07 Å [distorted icosahedron]", "Al2": "3 Co (1 at 2.49 and 2 at 2.52 Å), 8 Al at 2.59 to 3.10 Å and 2 Y at 3.07 Å", "Al4": "3 Co (1 at 2.46, 1 at 2.55 and 1 at 2.56 Å), 5 Al at 2.66 to 2.80 Å and 3 Y (1 at 2.97 and 2 at 2.99 Å)"}, "lowest_mixture_of_other_formulas": [{"formula": "Y3Co4Al12", "space_group": "P6_3/mmc", "share_of_atoms": 0.848, "formation_energy_eV_per_atom": -0.545, "structure_is_by_analogy": true}, {"formula": "Co2Al5", "space_group": "P6_3/mmc", "share_of_atoms": 0.125, "formation_energy_eV_per_atom": -0.408, "structure_is_from": "the Materials Project"}, {"formula": "YAl2", "space_group": "Fd-3m", "share_of_atoms": 0.027, "formation_energy_eV_per_atom": -0.581, "structure_is_from": "the Materials Project"}], "energy_above_that_mixture_meV_per_atom": -5}, "measured": ["Measured at an unlisted temperature: a = 12.740 Å, b = 7.464 Å and c = 9.321 Å (Gladyshevskii et al., Journal of Alloys and Compounds 182, 165, 1992; COD 1523710). The relaxed volume is 2.0% smaller. In the measured cell, the relaxed fractional coordinates put every atom within 0.06 Å of its measured place.", "Measured: volume 15.83 Å³/atom (diffraction)."], "structure": {"cell": {"a": 12.646, "b": 7.432, "c": 9.242}, "sites": [["Y", "8g", 0.1597, 0.1676, 0.25], ["Co", "4a", 0, 0, 0], ["Co", "8e", 0.329, 0, 0], ["Al", "4c", 0, 0.8736, 0.25], ["Al", "8f", 0, 0.3321, 0.0374], ["Al", "8g", 0.1073, 0.5538, 0.25], ["Al", "16h", 0.1688, 0.1667, 0.571]], "relaxed_in": "r²SCAN", "before_relaxation": {"source": "a measured one from the Crystallography Open Database", "space_group": "Cmcm", "cell": {"a": 12.74, "b": 7.464, "c": 9.321}, "sites": [["Y", "8g", 0.1611, 0.1672, 0.25], ["Co", "4a", 0, 0, 0], ["Co", "8e", 0.3289, 0, 0], ["Al", "4c", 0, 0.8751, 0.25], ["Al", "8f", 0, 0.3323, 0.0433], ["Al", "8g", 0.1065, 0.555, 0.25], ["Al", "16h", 0.1685, 0.1673, 0.5714]]}}, "notes_on_the_results": {"notes": ["The formation energy is relative to hcp Y (ferromagnetic in r²SCAN, unlike the real metal; the moments lower it by about 40 meV per atom), ferromagnetic fcc Co (lower in r²SCAN than its usual form) and fcc Al.", "The relaxed crystal is itself among the listed phases, one from the Materials Project, and the Materials Project or the COD lists a sample in its space group.", "No lower state came from starting with parallel or opposed spins."]}, "run_times": {"relaxation_and_ground_state": ["The learned potential PET-OMat, first guess at the structure, which DFT may not use (28 atoms): 7 s on 4 vCPUs (AMD EPYC).", "r²SCAN single point (28 atoms, 3×3×3 k-mesh, spin-polarised): 28 s on 4 vCPUs (AMD EPYC).", "r²SCAN single point, 10 runs: from 9 s (28 atoms, 96 k-points, light settings) to 46 s (56 atoms, 48 k-points, spin-polarised, light settings) on 16 vCPUs, summing to 3.8 min.", "r²SCAN relaxation (28 atoms, 96 k-points, 5 steps): 16 s on 16 vCPUs (AMD EPYC).", "r²SCAN single point with band energies (28 atoms, 128 k-points, bands at 106 k-points): 22 s on 16 vCPUs (AMD EPYC).", "Together these used 73 vCPU-minutes."]}}